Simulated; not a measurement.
{"formula": "CsHg2AuBr8", "space_group": "P-1", "property": "relaxed structure and formation energy", "method": {"name": "r²SCAN+rVV10", "program": "dft"}, "notes": ["The values with spin–orbit coupling rest on a further run, with no atom moved. All the others leave it out.", "The hull is built from a list of measured and predicted phases of these elements, in the same method. Most of those were relaxed by a learned potential and then loosely by DFT, which in a few left the potential's cell as it was.", "In our tests the cohesive energies of 22 transition metals missed by 0.4 eV per atom on average, and a compound carries its elements' errors in proportion.", "A label such as Br1 counts that element's sites, in the structure's order.", "The formation energy is relative to bcc Cs, solid Hg, fcc Au and solid Br₂.", "Our list of phases has no other structure of this formula, so none was compared.", "In our tests on compounds of Rh, Ir, Pd, Pt or Au with oxygen or a halogen, the gap in r²SCAN+rVV10 was typically 30 to 50% narrower than HSE06's, which may itself be too wide."], "caution": "Some of these results are doubtful; see the notes after them.", "values": {"formation_energy_eV_per_atom": -0.662, "energy_above_hull_meV_per_atom": 50, "cohesive_energy_eV_per_atom": 2.16, "band_gap_eV": 1.32, "gap_is_direct": false, "least_direct_gap_eV": 1.36, "density_g_per_cm3": 5.48, "volume_Å3_per_atom": 34.58, "magnetic_order": "none", "formation_energy_with_spin_orbit_eV_per_atom": -0.662, "band_gap_with_spin_orbit_eV": 1.3, "least_direct_gap_with_spin_orbit_eV": 1.33, "dimensions_of_bonding": 3, "is_polar": false, "nearest_neighbours_Å": {"Au–Br": 2.46, "Hg–Br": 2.47, "Cs–Br": 3.54}, "neighbours": {"Cs": "10 Br (4 at 3.54 to 3.55 and 6 at 3.99 to 4.39 Å) and 2 Hg at 4.27 Å [2 more Br at 4.84 Å]", "Hg": "5 Br (2 at 2.47 to 2.50 and 3 at 2.96 to 3.34 Å, the nearest two 161° apart)", "Au": "6 Br (4 at 2.46 and 2 at 3.33 Å) [AuBr₄ square]", "Br1 and Br2": "1 Au at 2.46 Å, 1 Hg at 3.10 to 3.34 Å and 1 Cs at 3.54 to 3.55 Å", "Br3": "1 Hg at 2.47 Å and 3 Cs (1 at 3.99, 1 at 4.27 and 1 at 4.39 Å)", "Br4": "2 Hg at 2.50 and 2.96 Å (91° apart) and 1 Au at 3.33 Å"}, "shortest_distances_of_other_pairs_Å": {"Hg–Hg": 3.91}, "lowest_mixture_of_other_formulas": [{"formula": "HgBr2", "space_group": "Cmc2_1", "share_of_atoms": 0.5, "formation_energy_eV_per_atom": -0.542, "structure_is_from": "the Materials Project"}, {"formula": "CsAuBr4", "space_group": "P2_1/c", "share_of_atoms": 0.5, "formation_energy_eV_per_atom": -0.882, "structure_is_by_analogy": true}], "energy_above_that_mixture_meV_per_atom": 50}, "structure": {"cell": {"a": 7.064, "b": 7.151, "c": 9.448, "alpha": 83.54, "beta": 75, "gamma": 64.19}, "sites": [["Cs", "1a", 0, 0, 0], ["Hg", "2i", 0.4451, 0.4918, 0.7138], ["Au", "1b", 0, 0, 0.5], ["Br", "2i", -0.0727, 0.7839, 0.7098], ["Br", "2i", 0.0556, 0.7278, 0.3361], ["Br", "2i", 0.3526, 0.3231, 0.9477], ["Br", "2i", 0.4913, 0.2442, 0.4657]], "relaxed_in": "r²SCAN+rVV10", "before_relaxation": {"source": "a calculated one from the Alexandria database", "space_group": "P-1", "cell": {"a": 7.538, "b": 7.732, "c": 9.869, "alpha": 77.76, "beta": 81.73, "gamma": 67.36}, "sites": [["Cs", "1a", 0, 0, 0], ["Hg", "2i", 0.4754, 0.48, 0.7036], ["Au", "1b", 0, 0, 0.5], ["Br", "2i", 0.0071, 0.7583, 0.7121], ["Br", "2i", 0.0379, 0.7584, 0.3577], ["Br", "2i", 0.4381, 0.2685, 0.9249], ["Br", "2i", 0.4682, 0.2626, 0.4775]]}}, "notes_on_the_results": {"notes": ["DFT reaches this structure both by itself and after a learned potential has taken the relaxation's first steps. No distortion of lower symmetry was looked for, except any that an order of spins or orbitals brings, so the crystal may be unstable against one.", "The crystal's relaxation moved far from the starting structure.", "Through its 5 Br, Hg shares edges with 1 Hg and 2 Au. Through its 6 Br, Au shares edges with 4 Hg. That count leaves out Cs.", "The crystal's strongest bonds, judged by their lengths, formed layers before its relaxation, and now form a three-dimensional network. A bond that joins them, Cs–Br, has shortened from 5.49 to 4.39 Å.", "No moments survive from a start with parallel spins.", "The band gap is indirect, from Γ to the zone-boundary point k = (0.5, 0.5, 0). The least direct gap lies at the zone-boundary point k = (0.5, 0.5, 0). Here k is in the reciprocal axes of the conventional cell."], "on_the_method": {"known_error": "On compounds with a large volume per atom in our tests, it missed measured formation enthalpies by 0.06 eV per atom and volumes by 1.7% on average. Its competing phases and elements may have used any of our builds. Put on one zero, their energies agreed within 0.13 meV per atom in nine of ten, but about one magnetic run in fifty ended in another state."}}, "run_times": {"relaxation_and_ground_state": ["The learned potential PET-MAD, first guess at the structure, which DFT may not use (12 atoms): 9 s on 4 vCPUs (AMD EPYC).", "r²SCAN+rVV10 single point, 2 runs (12 atoms, spin-polarised): 7 s (18 k-points) and 10 s (24 k-points) on 16 vCPUs (Intel Xeon).", "r²SCAN+rVV10 single point (12 atoms, 18 k-points): 13 s on 4 vCPUs (Intel Xeon).", "r²SCAN+rVV10 relaxation, 5 runs (12 atoms): from 10 s (24 k-points, 2 steps) to 35 s (24 k-points, 9 steps) on 16 vCPUs (Intel Xeon), summing to 89 s.", "r²SCAN+rVV10 single point with band energies, 2 runs (12 atoms, 24 k-points): 9 s (bands at 104 k-points) and 11 s (bands at 67 k-points) on 16 vCPUs.", "r²SCAN+rVV10+SOC single point with band energies (12 atoms, 18 k-points, bands at 13 k-points): 18 s on 16 vCPUs (Intel Xeon).", "Together these used 40 vCPU-minutes."]}}